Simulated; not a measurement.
{"formula": "YPd4Au8", "space_group": "I4/mmm", "property": "plasma frequency and Fermi velocity", "method": {"name": "r²SCAN", "program": "The DFT code and BoltzTraP2 26.3.1", "known_error": "In our tests on 28 metals, its plasma frequencies missed the measured ones by 13% in the median and were mostly too high, most of all in the magnets Fe and FeSn, at 1.7 and 2.6 times the measured."}, "notes": ["BoltzTraP2 interpolated the bands from 1503 irreducible k-points. The sums over the Fermi surface are at 300 K, without spin–orbit coupling. The plasma frequency is Drude's, unscreened. All electrons are taken to have one mean free path λ, which isn't calculated. Correlations that make electrons heavier are left out."], "values": {"plasma_frequency_eV": 4.61, "rms_fermi_velocity_1e5_m_per_s": 6.87, "resistivity_times_mean_free_path_1e-16_ohm_m2": 16.8, "lowest_plasma_frequency_eV": 4.12, "highest_plasma_frequency_eV": 4.83, "resistivity_times_mean_free_path_along_best_axis_1e-16_ohm_m2": 15.5, "resistivity_times_mean_free_path_along_worst_axis_1e-16_ohm_m2": 19.9}, "structure": {"cell": {"a": 9.162, "c": 5.613}, "sites": [["Y", "2a", 0, 0, 0], ["Pd", "8f", 0.25, 0.25, 0.25], ["Au", "8i", 0.3322, 0, 0], ["Au", "8j", 0.2823, 0.5, 0]], "relaxed_in": "r²SCAN", "starting_structure": "a calculated one from the Alexandria database"}, "ground_state": {"method": "r²SCAN", "program": "dft", "energy_above_hull_meV_per_atom": 53, "magnetic_order": "none"}, "notes_on_the_results": {"notes": ["The plasma frequency is 4.83 eV in the ab plane and 4.12 along c, with a root mean square of 4.61. On their own k-mesh, these sums have 0.31 states per eV and atom at the Fermi level.", "The resistivity times λ is 15.5 × 10⁻¹⁶ Ω m² in the ab plane and 19.9 along c, with a harmonic mean of 16.8."]}, "run_times": {"this_property": ["r²SCAN single point with band energies (13 atoms, 180 k-points, bands at 42 k-points): 31 s on 4 vCPUs (Intel Xeon).", "r²SCAN single point with band energies, 10 runs (13 atoms, 180 k-points): from 13 s (bands at 236 k-points) to 2.0 min (bands at 320 k-points) on 16 vCPUs, summing to 6.8 min.", "BoltzTraP2, band interpolation and Boltzmann transport, 5 runs (13 atoms, 7 bands): from 8 s (42 irreducible k-points) to 26 s (1,503 irreducible k-points) on 4 vCPUs (AMD EPYC), summing to 62 s.", "Together these used 1.9 vCPU-hours."]}}